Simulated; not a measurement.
{"formula": "CaVSeO6", "space_group": "P-31c", "property": "magnetic ordering temperature, exchange couplings and magnons", "method": {"name": "r²SCAN fit to collinear orders' energies, with a classical Monte Carlo", "program": "The DFT code and UppASD 6.0.2", "known_error": "On insulators in our tests, it came within a quarter of the measured ordering temperature for 8 of 17, and was mostly too high."}, "notes": ["These values belong to the calculated collinear order, which may well not be the real one, and another order would have others.", "The couplings are from the energies of collinear orders, with the relaxed crystal held. 10 runs were made, in cells of up to 36 atoms. The k-meshes have 48 to 108 points. The order's distortion, which is averaged out of the structure, is left out of these runs too. It lowers the calculated order, so the model can understate that order's stability and its ordering temperature.", "The model leaves out anisotropy, which can hold a collinear order against a small gain.", "The Curie–Weiss temperature is much rougher than an ordering temperature, and can have the wrong sign where couplings compete.", "A coupling's neighbours are the number of such pairs that an atom of its first site has, on average.", "With the same couplings, quantum spins S would have mean-field and Curie–Weiss temperatures (S + 1)/S times as large as these classical ones.", "The remaining notes are on the crystal's structure and ground state.", "r²SCAN can choose the wrong magnetic order, or give one to a crystal that really has none."], "caution": "Some of these results are doubtful; see the notes after them.", "structure": {"cell": {"a": 4.958, "c": 9.994}, "sites": [["Ca", "2b", 0, 0, 0], ["V", "2c", "1/3", "2/3", 0.25], ["Se", "2d", "2/3", "1/3", 0.25], ["O", "12i", 0.0164, 0.3907, 0.6464]], "relaxed_in": "r²SCAN", "starting_structure": "a calculated one from the Alexandria database"}, "values": {"neel_temperature_K": null, "mean_field_temperature_K": null, "curie_weiss_temperature_K": -82, "model_keeps_the_order": false, "magnon_bandwidth_meV": null, "mean_spins_with_what_they_induce_μB": {"V": 1.0}, "chief_couplings": [{"pair": "V–V", "distance_Å": 4.96, "neighbours": 6, "spins": "67% opposed", "J_meV": -3.53}, {"pair": "V–V", "distance_Å": 5.76, "neighbours": 6, "spins": "half opposed", "J_meV": 0.01}]}, "ground_state": {"method": "r²SCAN", "program": "dft", "energy_above_hull_meV_per_atom": 140, "magnetic_order": "antiferromagnetic"}, "notes_on_the_results": {"notes": ["They are fitted to E = −Σ J e·e over pairs of unit vectors, so a positive J favours parallel spins. There are 3 couplings, out to 7.6 Å, which take in those of longer bonds. Of the couplings, 1 is too small to tell from none, and taken as none. The fit misses the energies by 0.01 meV per spin, where those energies span 14 meV per spin.", "All of one atom's couplings add up to: V +7.07 meV. In such a sum each counts as positive where it favours this order. In the model, parallel spins lie 14 meV per spin above this order, with the structure held.", "Cooled in UppASD, the model ends in a spiral or canted state, 1.8 meV per spin below this order. That gain is 33.3% of the cooled state's energy. In that state the V–V pairs at 4.96 Å that are parallel in this order have a mean cosine of −0.50, and the V–V pairs at 4.96 Å that are opposed in this order have a mean cosine of −0.50.", "In a classical Monte Carlo (UppASD) the cooled state orders at 12 K, against 41 K in mean field. Since that state isn't the collinear order that was calculated, neither of its temperatures is given as a value. In two directions or three the order has next to no stiffness against a slow twist, since its couplings are weak there, or cancel. The Monte Carlo's figure then rests on what little holds the order together, and on the shape of the sample that was simulated, so it isn't given as a value. Whether and where the real crystal orders would also depend on quantum fluctuations and on the anisotropy, which is left out.", "The remaining notes are on the crystal's structure and ground state.", "In its magnetic order, a distortion strains the crystal by up to 0.2%, which is averaged out in the structure that is given.", "Without a U, the gap in r²SCAN of a compound with moments on an open d shell can be several times too narrow."]}, "run_times": {"this_property": ["r²SCAN single point, 8 runs (36 atoms, spin-polarised): from 7 s (48 k-points) to 25 s (54 k-points) on 16 vCPUs (AMD EPYC), summing to 1.9 min.", "r²SCAN single point, 2 runs (18 atoms, 108 k-points, spin-polarised): 14 to 22 s each on 4 vCPUs (AMD EPYC).", "UppASD, classical Heisenberg Monte Carlo temperature scan with the model's ground state (4 spins and 24 couplings per cell, supercells of some thousands of spins): 42 s on 16 vCPUs (Intel Xeon).", "Together these used 45 vCPU-minutes."]}}